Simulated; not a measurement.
{"formula": "La2RuPt3Ga4", "space_group": "P-4m2", "property": "plasma frequency and Fermi velocity", "method": {"name": "r²SCAN", "program": "The DFT code and BoltzTraP2 26.3.1", "known_error": "In our tests on 28 metals, its plasma frequencies missed the measured ones by 13% in the median and were mostly too high, most of all in the magnets Fe and FeSn, at 1.7 and 2.6 times the measured."}, "notes": ["BoltzTraP2 interpolated the bands from 276 irreducible k-points. The sums over the Fermi surface are at 300 K, without spin–orbit coupling. The plasma frequency is Drude's, unscreened. All electrons are taken to have one mean free path λ, which isn't calculated. Correlations that make electrons heavier are left out."], "values": {"plasma_frequency_eV": 3.81, "rms_fermi_velocity_1e5_m_per_s": 4.7, "resistivity_times_mean_free_path_1e-16_ohm_m2": 17.1, "lowest_plasma_frequency_eV": 2.78, "highest_plasma_frequency_eV": 4.23, "resistivity_times_mean_free_path_along_best_axis_1e-16_ohm_m2": 13.7, "resistivity_times_mean_free_path_along_worst_axis_1e-16_ohm_m2": 33.0}, "structure": {"cell": {"a": 4.359, "c": 10.151}, "sites": [["La", "2g", 0, 0.5, 0.2421], ["Ru", "1a", 0, 0, 0], ["Pt", "1b", 0.5, 0.5, 0], ["Pt", "2g", 0, 0.5, 0.63], ["Ga", "1c", 0.5, 0.5, 0.5], ["Ga", "1d", 0, 0, 0.5], ["Ga", "2g", 0, 0.5, 0.8776]], "relaxed_in": "r²SCAN", "starting_structure": "a calculated one from the Alexandria database"}, "ground_state": {"method": "r²SCAN", "program": "dft", "energy_above_hull_meV_per_atom": 0, "magnetic_order": "none"}, "notes_on_the_results": {"notes": ["The plasma frequency is 4.23 eV in the ab plane and 2.78 along c, with a root mean square of 3.81. On their own k-mesh, these sums have 0.48 states per eV and atom at the Fermi level.", "The resistivity times λ is 13.7 × 10⁻¹⁶ Ω m² in the ab plane and 33.0 along c, with a harmonic mean of 17.1."]}, "run_times": {"this_property": ["r²SCAN single point with band energies (10 atoms, 256 k-points, bands at 50 k-points): 20 s on 4 vCPUs (AMD EPYC).", "r²SCAN single point with band energies, 4 runs (10 atoms, 256 k-points): from 13 s (bands at 126 k-points) to 30 s (bands at 320 k-points) on 16 vCPUs (AMD EPYC), summing to 86 s.", "BoltzTraP2, band interpolation and Boltzmann transport, 3 runs (10 atoms, 9 bands): from 4 s (50 irreducible k-points) to 5 s (276 irreducible k-points) on 4 vCPUs (AMD EPYC), summing to 13 s.", "Together these used 25 vCPU-minutes."]}}